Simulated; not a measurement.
{"formula": "Ag3AsS3", "space_group": "R3c", "property": "dielectric response", "method": {"name": "r²SCAN perturbation theory, at 0 K", "program": "dft", "known_error": "In our tests against measurements, in r²SCAN, electronic permittivities over 5, in transition metals' compounds, were typically 16% too high (12 crystals)."}, "notes": ["In our tests on crystals that have gaps under 1.5 eV and no Pb or Bi, the electronic permittivity was up to 40% off.", "The indices and the reflectance, at normal incidence, hold well below the gap and above the vibrations, and the polarisability is by Clausius and Mossotti's relation. A single permittivity is a mean over directions, and the single index and the reflectance follow from the mean electronic permittivity. The principal indices are listed lowest first, and the birefringence is their spread.", "Tensors have x along a and y in the plane of a and b, and a Born tensor is that of the atom at its site's listed position, with a row for each direction of the field.", "The listed frequencies are harmonic, at Γ and transverse, with each degenerate set given once. Stability away from Γ wasn't calculated.", "The remaining notes are on the crystal's structure and ground state.", "r²SCAN puts Cu's and Ag's filled d levels too high, so such a compound's gap is typically 0.6 to 1.1 eV too narrow, and can close."], "caution": "Some of these results are doubtful; see the notes after them.", "values": {"static_permittivity": null, "electronic_permittivity": 7.51, "ionic_permittivity": null, "refractive_index": 2.74, "principal_refractive_indices": [2.56, 2.826, 2.826], "birefringence": 0.265, "reflectance_below_the_gap": 0.216, "electronic_polarisability_Å3_per_formula_unit": 24.8, "static_permittivity_tensor": null, "electronic_permittivity_tensor": [[7.98, 0, 0], [0, 7.98, 0], [0, 0, 6.56]], "born_charges_e": [{"site": "Ag", "mean": 0.93, "tensor": [[1.01, -0.18, 0.06], [-0.21, 0.93, 0.14], [0.17, 0.03, 0.87]]}, {"site": "As", "mean": 1.9, "tensor": [[2.49, -0.16, 0], [0.16, 2.49, 0], [0, 0, 0.73]]}, {"site": "S", "mean": -1.57, "tensor": [[-1.17, -0.08, 0.01], [-0.12, -2.43, -0.76], [0.13, -0.29, -1.11]]}], "infrared_active_frequencies_cm-1": [9, 32, 32, 39, 43, 44, 64, 103, 122, 145, 191, 231, 232, 261, 274, 277, 322, 333, 356], "permittivity_that_each_adds": null, "other_optical_frequencies_cm-1": [17, 41, 57, 153, 232, 278, 363], "highest_polar_longitudinal_frequency_cm-1": 361}, "measured": ["The measured highest infrared-active phonon that isn't an LO mode is 364 cm⁻¹, at liquid-nitrogen temperature, by infrared spectroscopy, on a powder in a CsI pellet (Soptrajanov et al., Neues Jahrbuch für Mineralogie, Abhandlungen, 1993).", "The measured static permittivity is 22, along c, with the space-charge layer's share taken off, by capacitance measurements, on a single crystal (Byer and Bobb, Journal of Applied Physics, 1974).", "The measured refractive index is 2.518, for light of 4,620 nm polarised along c (quoted by Durvasula and Murarka, GACIAC HB-84-01, 1984).", "The measured refractive index is 2.732, for light of 4,620 nm polarised in the basal plane (quoted by Durvasula and Murarka, GACIAC HB-84-01, 1984).", "A measured frequency includes anharmonicity, which a harmonic one leaves out, and a mode that the measurement doesn't see can lie higher.", "A static permittivity can change greatly with temperature where a phonon is soft.", "An index that is measured with visible or near-infrared light lies above its long-wavelength limit, and the more so the nearer the light is to the gap.", "Measured: electronic permittivity 7.45 (proustite, in the basal plane, 295 K).", "Measured: electronic permittivity 6.3 (proustite, along c, 295 K).", "Measured: refractive index 2.7.", "Measured: refractive index 2.98 (single crystal, at 633 nm, light polarisation listed as parallel, [001] acoustic wave).", "Measured: size of the birefringence 0.295 (proustite, at 589 nm).", "Measured: size of the birefringence 0.3 (proustite, at 589 nm).", "Measured: size of the birefringence 0.2 (proustite, approximate, over most of transmission band, negative uniaxial)."], "structure": {"cell": {"a": 10.733, "c": 9.138}, "sites": [["Ag", "18b", -0.0374, 0.3757, 0], ["As", "6a", 0, 0, 0.3829], ["S", "18b", 0.1159, 0.2155, 0.5026]], "relaxed_in": "r²SCAN", "starting_structure": "a calculated one from the Materials Project"}, "ground_state": {"method": "r²SCAN", "program": "dft", "energy_above_hull_meV_per_atom": 0, "magnetic_order": "none"}, "notes_on_the_results": {"notes": ["The static permittivity is too unsure to count as a result. A polar vibration, at 9 cm⁻¹, is too near zero to tell whether the crystal would distort, since for such a vibration a real frequency under 20 cm⁻¹ can't be told from an imaginary one. As calculated, the static permittivity would be 38.7 in the plane of a and b and 10.4 along c, with a mean of 29.3. The polar vibrations' mean frequency, weighted by what each adds and taken over inverse squares, is only roughly 10 cm⁻¹.", "The lowest optical vibration's kinetic energy is 89% Ag, and the highest one's 79% S and 20% As.", "In this method a strain lowers the structure's energy, so it is mechanically unstable, and these values are for it undistorted.", "The remaining notes are on the crystal's structure and ground state.", "The crystal's relaxation moved far from the starting structure."]}, "run_times": {"this_property": ["r²SCAN DFPT Γ-point phonons, permittivity and Born charges with their ground state (14 atoms, 54 k-points, further k-points of its own for the field's response): 63 s on 16 vCPUs (AMD EPYC).", "r²SCAN DFPT Γ-point phonons with their ground state (14 atoms, 176 k-points): 1.8 min on 16 vCPUs (AMD EPYC).", "Together these used 45 vCPU-minutes."]}}